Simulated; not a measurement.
{"face": "Ni(111)", "about": "Part of a network of reactions for the thermal atomic layer deposition of Ni on itself. The slab was cut from the crystal at rev-vdW-DF2's lattice (a = 3.497 Å), and is 6.1 Å thick, with its lowest 50% of atoms held. It's a magnet in rev-vdW-DF2, with up to 0.7 μB on an atom, and the learned potentials that proposed its structures take no spin. In rev-vdW-DF2's tests of this slab with Cl, CO and an adatom, a finer k-mesh than the energies' moved an energy of adsorption by up to 0.01 eV (0.8%), a wider cell (where the site was the same) by 0.007 eV (0.4%), and more held layers by 0.01 eV (0.6%), where the percentages are of those energies' mean size. r²SCAN+rVV10 makes the clean slab a stronger magnet than rev-vdW-DF2 does (0.81 μB an atom against 0.65), and can stand apart on it: counted from CH₄ and H₂, it puts a C atom 0.48 eV higher, against at most 0.13 on the pure metals without spin.", "method": "Plane-wave PAW DFT in our DFT code. rev-vdW-DF2 made the structures and vibrations, from starts that learned potentials proposed, and r²SCAN+rVV10, optB88-vdW and RPBE are single points on those structures. optB88-vdW is close kin to rev-vdW-DF2, so their agreement shows little, and RPBE has no dispersion, so it binds large fragments too weakly. A star marks what is adsorbed. Each fragment is alone in its cell on a clean face, where a film that grows is crowded and rough. Energies are electronic, with no zero-point energy unless they say so. The slab is Ni64, with its lowest 32 atoms held, in a cell of 0.85 nm² by 25 Å, with a dipole correction. Its k-mesh is 2×2 shifted for structures and 3×3 shifted for energies, which are extrapolated from a Gaussian smearing of 0.2 eV. Each energy had a search for lower electronic states. rev-vdW-DF2's also tested for a magnet, and the other methods have spin only where it found one. Wavenumbers are with the slab held still, so by the reduced mass the stretch of a bond to one of its atoms is too low, by up to about half where that atom is much the lighter. Reactants and products are each at their lowest found, and apart, from runs that aren't among those timed here. Atoms count as bonded within 1.22 times the sum of their covalent radii plus 0.1 Å, and hollows of different stacking aren't told apart.", "search": "The learned potential PET-MAD began 18 scans and 40 guesses with the bonds half made, and refined the lowest, which it also tried at 24 other places. Another learned potential climbed from 32 copies of the lowest tops. A second search began from a low pose of cyclo[C(CH3)(NCH3)N(CH3)Si]* that DFT had relaxed. DFT tried 4 of the lowest paths, and a lower one may exist. Moves between sites and conformers are taken to be faster than the step. One calculator jumped between all these structures, which is the likely cause of any warning on its trajectory's energy.", "known_errors": ["Against 15 barriers of small molecules on Ru, Rh, Ir and NiAl, derived from measurements (three are those of functionals that match molecular beams, one of them RPBE), the mean absolute error was 0.41 eV (46% of the mean size) in rev-vdW-DF2, 0.50 (55%) in r²SCAN+rVV10, 0.35 (39%) in optB88-vdW and 0.16 (18%) in RPBE. On average rev-vdW-DF2 put the 7 from the gas 0.56 eV (77%) too low, the 5 splittings on the surface 0.29 eV (31%) too low and the 3 recombinations 0.28 eV (22%) too high. In rev-vdW-DF2, 29 differences between them of over 0.2 eV (0.87 on average) were 58% off, and 86% had the right sign. So rev-vdW-DF2 missed our pass mark (0.2 eV and 25%, with differences under 50% off and 85% right in sign). RPBE met it. Trends between faces are barely tested. No measured case had a halogen, a precursor or a large ligand, or was on Mo or a silicide.", "A random 162 steps were searched again on PET-MAD alone, about three times as hard and from another seed. In rev-vdW-DF2 its top was over 0.1 eV lower (about 14% of a typical barrier) in 24, and that much higher in 11. Only 10 of the lower ones were converged saddles that lead to the products, and those were at most 0.5 eV lower.", "As a test of the program alone, VASP made r²SCAN+rVV10 single points on the same structures for 1099 steps of smaller fragments without spin. Its barriers differed from our DFT code's by a mean 0.004 eV (0.6% of their mean size), and by at most 0.03."], "in_rev-vdW-DF2": {"apart": {"cyclo[C(CH3)(NCH3)N(CH3)Si]*": "N to 2 Ni; C to 1 Ni; Si to 4 Ni", "SiN(C(CH3)(NCH3))(CH3)*": "N to 1 Ni; Si to 4 Ni"}, "along_the_path": {"before": {"eV_against_the_top_on_the_structures_mesh": -0.03, "parting_C6–Si11_Å": 2.69, "bonded": "N to 2 Ni; C to 1 Ni; Si to 3 Ni"}, "top": {"eV_against_the_top_on_the_structures_mesh": 0.0, "parting_C6–Si11_Å": 2.76, "bonded": "N to 2 Ni; C to 1 Ni; Si to 3 Ni"}, "after": {"eV_against_the_top_on_the_structures_mesh": -0.1, "parting_C6–Si11_Å": 2.79, "bonded": "N to 2 Ni; C to 1 Ni; Si to 3 Ni; N to 1 Ni"}}, "at_the_top": {"bonds_to_the_slab_Å": {"N5–Ni(s)": [1.93, 1.95], "C6–Ni(s)": [2.0], "Si11–Ni(s)": [2.17, 2.28, 2.33]}, "own_bonds_Å": {"C1–N5": 1.48, "N5–C6": 1.45, "C6–C7": 1.52, "C6–N12": 1.42, "Si11–N12": 1.81, "N12–C13": 1.46}, "bader_charge_e": 0.02, "bader_charges_e": {"C1": 0.3, "N5": -0.97, "C6": 0.57, "C7": 0.01, "Si11": 0.97, "N12": -1.33, "C13": 0.32}, "work_function_eV": {"clean": 5.33, "with_it": 3.91}, "d_band_centre_of_the_bonded_atoms_when_clean_eV": -1.46, "moment_of_the_cell_μB": {"clean": 41.45, "with_it": 39.61}, "largest_move_of_a_slab_atom_Å": 0.18, "wavenumbers_cm-1": "53 105 124 131 165 185 192 214 239 253 260 281 301 314 344 410 507 608 613 740 864 979 999 1054 1074 1076 1085 1131 1168 1208 1340 1377 1391 1402 1410 1414 1424 1429 1441 2883 2890 2893 2958 2960 2977 2980 3008 3024", "structure_Å": "C1 0.00 0.00 2.75; H2 -0.54 0.62 3.49; H3 0.86 0.57 2.37; H4 0.37 -0.92 3.23; N5 -0.90 -0.33 1.62; C6 -2.17 -0.90 2.01; C7 -2.11 -2.10 2.94; H8 -1.88 -1.79 3.97; H9 -1.33 -2.79 2.59; H10 -3.06 -2.65 2.94; Si11 -2.75 1.78 1.74; N12 -3.09 0.12 2.36; C13 -4.27 -0.20 3.17; H14 -4.90 0.69 3.24; H15 -4.86 -1.00 2.69; H16 -3.98 -0.53 4.18; Ni(s) -0.14 -1.26 0.11; Ni(s) -1.28 0.91 0.16; Ni(s) -2.64 -1.31 0.10; Ni(s) -3.88 0.84 -0.01; Ni(s) -2.58 3.10 0.02"}}, "doubts": ["Some of these results are doubtful; see the notes after them."], "notes_on_the_results": {"doubts": ["On a rigid slab the saddle has no imaginary mode, so its lowest one is left out of the rates."]}, "run_times": ["a search for a fragment's poses with the learned potential PET-MAD (80 atoms): 938 s on 16 vCPUs (AMD EPYC).", "a search for a step's saddles with the learned potential PET-MAD, 2 runs (80 atoms): 921 to 1,458 s each on 16 vCPUs (Intel Xeon).", "rev-vdW-DF2 search for a saddle and its ends in our DFT code, with the learned potential PET-MAD choosing the steps, 4 runs (80 atoms): 355 to 2,282 s each on 16 vCPUs (AMD EPYC, Intel Xeon).", "rev-vdW-DF2 relaxation of a slab in our DFT code (64 atoms): 78 s on 16 vCPUs (AMD EPYC).", "rev-vdW-DF2 single point on a slab in our DFT code, with a search for lower electronic states, 3 runs (64 to 80 atoms): 123 to 242 s each on 16 vCPUs (AMD EPYC).", "r²SCAN+rVV10 single point on a slab in our DFT code, with a search for lower electronic states, 2 runs (64 to 80 atoms): 859 to 961 s each on 16 vCPUs (AMD EPYC, Intel Xeon).", "optB88-vdW single point on a slab in our DFT code, with a search for lower electronic states, 2 runs (64 to 80 atoms): 420 to 463 s each on 16 vCPUs (Intel Xeon).", "RPBE single point on a slab in our DFT code, with a search for lower electronic states, 2 runs (64 to 80 atoms): 187 to 269 s each on 16 vCPUs (Intel Xeon).", "searches for saddles and their ends with a learned potential, and not DFT (80 atoms): 29 s on one shared H100.", "rev-vdW-DF2 force constants of an adsorbate by finite differences in our DFT code, 3 runs (80 atoms): 545 to 1,724 s each on 16 vCPUs (AMD EPYC, Intel Xeon)."]}